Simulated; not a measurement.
{"formula": "Ba4PuNb3O12", "space_group": "Im-3m", "property": "Bader charges", "method": {"name": "r²SCAN+U (U = 1 eV on Pu), with Bader's analysis of the density", "program": "our DFT code", "known_error": "In our tests on over 100 crystals, our DFT code's and VASP's mean charges of an element differed by 0.01 e in the median, and by about 0.3 e at most, in perchlorates, where our DFT code's match a calculation with all the electrons."}, "notes": ["Sites are numbered by element in the order of the structure's list, and are given only where an element's atoms differ by 0.05 e or more.", "A range is over the atoms of one site, which the magnetic order or its distortion makes unlike.", "A Bader charge is not an oxidation state: in a salt it's usually smaller, and in an alloy it also counts how the atoms share the space.", "Our own script averages the atoms' charges, and gives any maximum of the density on a bond between two like atoms of a non-metal or metalloid to those atoms.", "Electrons between the atoms, as in an electride, count as an atom's unless the density has a maximum there.", "The values leave out spin–orbit coupling.", "The remaining notes are on the crystal's structure and ground state.", "r²SCAN+U can choose the wrong magnetic order, or give one to a crystal that really has none."], "caution": "The crystal's structure or ground state is in some doubt; see the notes after the results.", "structure": {"cell": {"a": 8.404}, "sites": [["Ba", "8c", 0.25, 0.25, 0.25], ["Pu", "2a", 0, 0, 0], ["Nb", "6b", 0, 0.5, 0.5], ["O", "12d", 0.25, 0, 0.5], ["O", "12e", 0.2671, 0, 0]], "relaxed_in": "r²SCAN+U (U = 1 eV on Pu)", "starting_structure": "a calculated one from the Alexandria database"}, "values": {"mean_charges_e": {"Ba": 1.58, "Pu": 2.07, "Nb": 2.58, "O": -1.34}, "charges_of_unlike_sites_e": {"Nb": {"from": 2.47, "to": 2.64}}, "mean_basin_volumes_Å3": {"Ba": 22.6, "Pu": 16.1, "Nb": 9.9, "O": 13.4}}, "ground_state": {"method": "r²SCAN+U", "program": "our DFT code", "energy_above_hull_meV_per_atom": 47, "magnetic_order": "antiferromagnetic"}, "notes_on_the_results": {"notes": ["The remaining notes are on the crystal's structure and ground state.", "The ground state's moments on plutonium are the spins alone, without the orbital moments that spin–orbit coupling brings. The real moments on plutonium, and their order, may be quite different, or they may vanish.", "An order of the f orbitals shifts atoms by up to 0.04 Å, which is averaged out in the structure that is given.", "The crystal comes out as a metal with its U, which suits insulators: a U favours moments, and an order of charges or orbitals that would open a gap can be missed."]}, "run_times": {"this_property": ["Our DFT code, r²SCAN+U single point with Bader charges (40 atoms, 144 k-points, spin-polarised): 50 s on 16 vCPUs (AMD EPYC)."]}}